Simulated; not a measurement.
{"formula": "NaBa4Sb3O12", "space_group": "Im-3m", "property": "relaxed structure and ground state", "method": {"name": "BLYP", "program": "dft", "in_general": "The crystal is relaxed with density functional theory in a plane-wave PAW code, using BLYP, a GGA functional, with spin. DFT starts from a learned potential's guess (PET-MAD or PET-OMat) where that lies near the starting structure, and from the starting structure too where the guess goes far. A few collinear magnetic orders are tried wherever a moment survives, and the relaxation keeps the starting symmetry unless such an order lowers it. All this is at 0 K, for perfectly ordered crystals, without zero-point energy, spin–orbit coupling, a Hubbard U or long-range dispersion forces."}, "values": {"volume_Å3_per_atom": 15.39, "density_g_per_cm3": 6.1, "formation_energy_eV_per_atom": -2.103, "band_gap_eV": 1.36, "magnetic_order": "none"}, "structure": {"cell": {"a": 8.506}, "sites": [["Na", "2a", 0, 0, 0], ["Ba", "8c", 0.25, 0.25, 0.25], ["Sb", "6b", 0, 0.5, 0.5], ["O", "12d", 0.25, 0, 0.5], ["O", "12e", 0.2734, 0, 0]], "relaxed_in": "BLYP", "starting_structure": "a measured one from the Crystallography Open Database", "before_relaxation": {"space_group": "Im-3m", "cell": {"a": 8.279}, "sites": [["Na", "2a", 0, 0, 0], ["Ba", "8c", 0.25, 0.25, 0.25], ["Sb", "6b", 0, 0.5, 0.5], ["O", "12d", 0.25, 0, 0.5], ["O", "12e", 0.2714, 0, 0]]}}, "measured": ["Measured at 298 K: a = 8.279 Å (Reis and Jacobson, Acta Crystallographica C, 1993; COD 2001366). The relaxed volume is 8.4% larger. In the measured cell, the relaxed fractional coordinates put every atom within 0.02 Å of its measured place."], "notes_on_the_results": {"notes": ["Relaxed NaBa₄Sb₃O₁₂: space group Im-3m, 20 atoms in the primitive cell, 15.39 Å³ per atom, 6.10 g/cm³", "Neighbours: Na has 6 O at 2.33 Å [NaO₆ octahedron]. Ba has 12 O at 3.01 Å [BaO₁₂ cuboctahedron]. Sb has 6 O (2 at 1.93 and 4 at 2.13 Å). O1 has 2 Sb at 2.13 Å (180° apart) and 4 Ba at 3.01 Å. O2 has 1 Sb at 1.93 Å, 1 Na at 2.33 Å and 4 Ba at 3.01 Å. The shortest Na–Ba distance is 3.68 Å and Ba–Sb 3.68 Å.", "Formation energy: −2.103 eV per atom, from bcc Na (space group Im-3m), bcc Ba (space group Im-3m), rhombohedral Sb (space group R-3m) and O₂ molecules.", "Magnetism: no moments survive from a start with parallel spins.", "Band gap (BLYP): 1.36 eV. Whether it is direct is left open, since the calculated cell is nearly 4 copies of a smaller one, whose bands it folds together."]}, "run_times": {"this_calculation": ["BLYP single point, 2 runs (20 atoms): 8 s (5×5×5 k-mesh) and 20 s (32 k-points, spin-polarised) on 4 vCPUs (Intel Xeon).", "BLYP relaxation (20 atoms, 32 k-points, 7 steps): 45 s on 4 vCPUs (Intel Xeon).", "BLYP single point with band energies, 2 runs (20 atoms, 3×3×3 k-mesh): 7 s (bands at 20 k-points) and 7 s (bands at 4 k-points) on 4 vCPUs.", "Together these used 5.8 vCPU-minutes."]}}